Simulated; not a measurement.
{"formula": "Er5Tl3", "space_group": "I4/mcm", "property": "orbital make-up of the electronic states", "method": {"name": "r²SCAN, with Löwdin's projections of the states", "program": "our DFT code", "known_error": "In our tests on 61 crystals, our DFT code and VASP agreed within 0.05 eV on a centre and 1 point on a share nine times in ten, but another choice of orbitals often changes a share by 10 to 60% of itself, and typically moves a centre by 0.1 eV, or by 0.3 for an early metal's d and 0.7 for a metal's p."}, "notes": ["Our DFT code projects the states on free atoms' orbitals, made orthogonal by Löwdin's method, and our own script averages over energy, so counts and shares are approximate.", "A shell's centre is the mean energy of the middle 80% of its filled states, over all its element's atoms, and its marks are the means around their 10% and 90% points. Its count includes its share of the bonds, so a formally empty shell has one too.", "Energies are from the Fermi level, and states are counted down to −17 eV. A shell may have gaps between its marks, so its centre is a mean and needn't be a level. Weight in a distant band can pull a mark far out, and the centre too.", "Densities of states are of both spins, and are converged to about 5%, except beside narrow peaks and in dips. Those at the Fermi level are averaged over about 0.1 eV, so beside a steep edge they take in its tail.", "The rest of the states lies in shells that aren't named, such as most elements' outer s, or in no orbital, as between the atoms. Most metals' empty p shells aren't projected on, so their neighbours' counts and shares take in part of that weight.", "The d shell of Er is wide enough to take in part of the neighbours' states, so its weight in the filled states and at the Fermi level can be too high.", "These states are calculated without spin–orbit coupling, which would split Tl 6p.", "The remaining notes are on the crystal's structure and ground state.", "Er is calculated as trivalent, with its 4f electrons held in the core, so their moment and levels are left out. Its PAW file is pslibrary's, regenerated with an added f projector that was set by agreement with VASP.", "The ground state's values with spin–orbit coupling are our DFT code's without it, plus the changes that VASP finds in r²SCAN, since our DFT code can't add it with our PAW files that hold 4f electrons in the core."], "values": {"filled_shells": {"Er 5d": {"electrons_per_atom": 1.9, "centre_eV": -1.7, "lower_mark_eV": -6.4, "upper_mark_eV": -0.3}, "Tl 6s": {"electrons_per_atom": 1.3, "centre_eV": -7.11, "lower_mark_eV": -8.4, "upper_mark_eV": -4.7}, "Tl 6p": {"electrons_per_atom": 2.6, "centre_eV": -1.8, "lower_mark_eV": -4.3, "upper_mark_eV": -0.5}}, "states_at_the_fermi_level_per_eV_per_atom": 0.43, "mean_states_per_eV_per_atom_in_ranges_from_the_fermi_level": {"−1.5 to 0 eV": 0.84, "−0.3 to 0 eV": 0.55, "0 to 0.3 eV": 0.73, "0 to 1.5 eV": 0.93}, "shares_at_the_fermi_level_percent": {"Er 5d": 76, "Tl 6p": 15, "Tl 6s": 1, "the rest": 8}, "states_at_the_fermi_level_per_eV_per_atom_of_its_element": {"Er 5d": 0.53, "Tl 6s": 0.011, "Tl 6p": 0.18}}, "structure": {"cell": {"a": 7.928, "c": 14.146}, "sites": [["Er", "4c", 0, 0, 0], ["Er", "16l", 0.1604, 0.6604, 0.1512], ["Tl", "4a", 0, 0, 0.25], ["Tl", "8h", 0.3646, 0.8646, 0]], "relaxed_in": "r²SCAN", "starting_structure": "a calculated one from the Materials Project"}, "ground_state": {"method": "r²SCAN", "program": "our DFT code", "energy_above_hull_meV_per_atom": 27, "magnetic_order_without_4f_moments": "none"}, "notes_on_the_results": {"notes": ["Within 1.5 eV of the Fermi level the density of states, per eV and atom and averaged over about 0.1 eV, is highest (1.33) at +0.45 eV. It stays above half of that from +0.08 to +1.33 eV. Within 1.5 eV of the Fermi level it is lowest (0.39) at the upper end of that range.", "The remaining notes are on the crystal's structure and ground state.", "Another structure of this formula, one from the Materials Project in space group P6_3/mcm, lies 19 meV per atom below the crystal."]}, "run_times": {"this_property": ["Our DFT code, r²SCAN single point with density of states (16 atoms, 5×5×5 k-mesh, 10×10×10 k-mesh for the density of states): 50 s on 16 vCPUs (AMD EPYC)."]}}